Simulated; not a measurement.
{"formula": "YBS3", "space_group": "P2_1/c", "property": "band gap", "method": {"name": "HSE06, without phonons or spin–orbit coupling, but for the values that name the coupling", "program": "dft", "known_error": "In our tests on 150 semiconductors to which it gave 1 to 4 eV, HSE06 missed the measured gap by 0.3 eV on average, and was up to about 1 eV too narrow in ionic ones."}, "notes": ["HSE06's band edges were sought on its k-mesh, at points where the ground state's bands lie at or near their edges, and where its own levels pointed to a narrower gap. So a place that symmetry doesn't fix is usually taken from those bands, and is only rough.", "Coordinates of k are in the reciprocal axes of the conventional cell."], "structure": {"cell": {"a": 6.262, "b": 7.133, "c": 10.463, "beta": 124.07}, "sites": [["Y", "4e", 0.2028, 0.1282, 0.2474], ["B", "4e", 0.1972, 0.6521, 0.0936], ["S", "4e", 0.0617, 0.1973, 0.9321], ["S", "4e", 0.2756, 0.6855, 0.9523], ["S", "4e", 0.3843, 0.0041, 0.7551]], "relaxed_in": "r²SCAN", "starting_structure": "a calculated one from the Alexandria database"}, "values": {"band_gap_eV": 2.86, "gap_type": "indirect", "valence_top_at": "near k = (0.34, 0, 0.03)", "conduction_bottom_at": "near k = (0.5, 0.43, 0)", "least_direct_gap_eV": 2.99, "least_direct_gap_at": "near k = (0.45, 0, −0.04)", "band_gap_with_spin_orbit_eV": 2.86}, "ground_state": {"method": "r²SCAN", "program": "dft", "energy_above_hull_meV_per_atom": 28, "band_gap_eV": 2.27, "magnetic_order": "none"}, "notes_on_the_results": {"notes": ["Spin–orbit coupling doesn't change the gap in r²SCAN on this structure, and so is taken not to change HSE06's."]}, "run_times": {"this_property": ["HSE06 single point with band energies (20 atoms, 36 k-points, bands at 10 k-points): 44 s on 16 vCPUs (AMD EPYC).", "r²SCAN+SOC single point with band energies (20 atoms, 24 k-points, with a search for the band edges over many further k-points): 16 s on 16 vCPUs (AMD EPYC).", "Together these used 16 vCPU-minutes.", "Of these, the runs added for a study of the band edges with spin–orbit coupling (methods run: r²SCAN+SOC) used 4.3 vCPU-minutes.", "A calculation may also rest on runs that weren't added for it."]}}